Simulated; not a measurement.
{"formula": "Mg2Rh9Ir", "space_group": "P4/mmm", "property": "plasma frequency and Fermi velocity", "method": {"name": "r²SCAN", "program": "The DFT code and BoltzTraP2 26.3.1", "known_error": "In our tests on 28 metals, its plasma frequencies missed the measured ones by 13% in the median and were mostly too high, most of all in the magnets Fe and FeSn, at 1.7 and 2.6 times the measured."}, "notes": ["BoltzTraP2 interpolated the bands from 767 irreducible k-points. The sums over the Fermi surface are at 300 K, without spin–orbit coupling. The plasma frequency is Drude's, unscreened. All electrons are taken to have one mean free path λ, which isn't calculated. Correlations that make electrons heavier are left out."], "values": {"plasma_frequency_eV": 4.7, "rms_fermi_velocity_1e5_m_per_s": 3.45, "resistivity_times_mean_free_path_1e-16_ohm_m2": 8.39, "lowest_plasma_frequency_eV": 3.53, "highest_plasma_frequency_eV": 5.18, "resistivity_times_mean_free_path_along_best_axis_1e-16_ohm_m2": 6.98, "resistivity_times_mean_free_path_along_worst_axis_1e-16_ohm_m2": 14.1}, "structure": {"cell": {"a": 3.818, "c": 11.603}, "sites": [["Mg", "2g", 0, 0, 0.334], ["Rh", "1c", 0.5, 0.5, 0], ["Rh", "2e", 0, 0.5, 0.5], ["Rh", "2h", 0.5, 0.5, 0.3309], ["Rh", "4i", 0, 0.5, 0.161], ["Ir", "1a", 0, 0, 0]], "relaxed_in": "r²SCAN", "starting_structure": "a calculated one from the Alexandria database"}, "ground_state": {"method": "r²SCAN", "program": "dft", "energy_above_hull_meV_per_atom": 64, "magnetic_order": "none"}, "notes_on_the_results": {"notes": ["The plasma frequency is 5.18 eV in the ab plane and 3.53 along c, with a root mean square of 4.70. On their own k-mesh, these sums have 1.00 states per eV and atom at the Fermi level.", "The resistivity times λ is 6.98 × 10⁻¹⁶ Ω m² in the ab plane and 14.1 along c, with a harmonic mean of 8.39."]}, "run_times": {"this_property": ["r²SCAN single point with band energies (12 atoms, 256 k-points, bands at 56 k-points): 28 s on 4 vCPUs (Intel Xeon).", "r²SCAN single point with band energies, 6 runs (12 atoms, 256 k-points): from 7 s (bands at 126 k-points) to 34 s (bands at 767 k-points) on 16 vCPUs, summing to 1.8 min.", "BoltzTraP2, band interpolation and Boltzmann transport, 4 runs (12 atoms, 15 bands): from 8 s (56 irreducible k-points) to 17 s (767 irreducible k-points) on 4 vCPUs (AMD EPYC), summing to 45 s.", "Together these used 33 vCPU-minutes."]}}